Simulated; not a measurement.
{"formula": "CaGaIO6", "space_group": "P-31c", "property": "effective masses", "method": {"name": "r²SCAN without spin–orbit coupling or phonons, as the bare bands' conductivity masses, averaged over each edge's carriers at 300 K", "program": "The DFT code and BoltzTraP2 26.3.1", "known_error": "We have no test on bands as narrow as its holes', whose masses depend strongly on the functional, and whose real carriers often hop as small polarons, while in our tests the electrons' masses of 12 semiconductors were 8% off HSE06's."}, "notes": ["A carrier's mass is the harmonic mean over directions.", "The distance to the next band is the least at one k-point, among the states within 0.1 eV of the edge.", "Coordinates of k are in the reciprocal axes of the conventional cell.", "The remaining notes are on the crystal's structure and ground state.", "The gap in r²SCAN is typically 20 to 30% too narrow, by our tests."], "values": {"electron_mass_mₑ": 0.6, "electron_masses_by_direction_mₑ": {"in the ab plane": 0.55, "along c": 0.77}, "electron_density_of_states_mass_mₑ": 0.59, "effective_density_of_conduction_states_at_300_K_per_cm3": 1.1e+19, "conduction_bottom_at": "Γ", "distance_to_the_next_conduction_band_eV": 0.51, "hole_mass_mₑ": 7.5, "hole_masses_by_direction_mₑ": {"in the ab plane": 10, "along c": 4.8}, "hole_density_of_states_mass_mₑ": 11, "effective_density_of_valence_states_at_300_K_per_cm3": 9.6e+20, "valence_top_at": "near k = (0.34, 0.31, 0.47)", "distance_to_the_next_valence_band_eV": 0.0}, "structure": {"cell": {"a": 5.095, "c": 10.083}, "sites": [["Ca", "2b", 0, 0, 0], ["Ga", "2c", "1/3", "2/3", 0.25], ["I", "2d", "2/3", "1/3", 0.25], ["O", "12i", 0.0146, 0.3779, 0.6444]], "relaxed_in": "r²SCAN", "starting_structure": "a calculated one from the Alexandria database"}, "ground_state": {"method": "r²SCAN", "program": "dft", "energy_above_hull_meV_per_atom": 0, "magnetic_order": "none"}, "run_times": {"this_property": ["r²SCAN single point with band energies, 2 runs (18 atoms, 48 k-points): 8 s (bands at 1 k-point) and 22 s (bands at 35 k-points) on 4 vCPUs (Intel Xeon).", "r²SCAN single point with band energies, 4 runs (18 atoms, 48 k-points): from 12 s (bands at 102 k-points) to 32 s (bands at 320 k-points) on 16 vCPUs (Intel Xeon), summing to 88 s.", "BoltzTraP2, band interpolation and Boltzmann transport (18 atoms, 8 bands, 295 irreducible k-points): 5 s on 4 vCPUs (AMD EPYC).", "Together these used 26 vCPU-minutes."]}}